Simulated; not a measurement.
{"formula": "K2CoCr4O14·2H2O", "space_group": "P-1", "property": "orbital make-up of the electronic states", "method": {"name": "r²SCAN+U (U = 2.3 eV on Co and 1 eV on Cr), with Löwdin's projections of the states", "program": "our DFT code", "known_error": "In our tests on eleven compounds of Cr to Ni, VASP's U, which acts on other orbitals than our DFT code's, gave the d states 1 to 9 points more of the valence edge, in one made the lowest empty state another band's, and moved the d states' centre up by up to 0.4 eV and the anion's p down by up to 0.6 in the five where those were compared, while another choice of orbitals often changes a share by 10 to 60% of itself."}, "notes": ["Our DFT code projects the states on free atoms' orbitals, made orthogonal by Löwdin's method, and our own script averages over energy, so counts and shares are approximate.", "A shell's centre is the mean energy of the middle 80% of its filled states, over all its element's atoms, and its marks are the means around their 10% and 90% points. Its count includes its share of the bonds, so a formally empty shell has one too.", "What a shell has below the lowest energy that is counted, as in the 2s bands of N, O and F, is left out, so its count can be short.", "Energies are from the valence-band top, and states are counted down to −12 eV, or −17 for K 3p. A shell may have gaps between its marks, so its centre is a mean and needn't be a level. Weight in a distant band can pull a mark far out, and the centre too.", "The U lowers the filled states of the shell that it acts on and raises the empty ones, so these figures depend on its size.", "The shares of the highest filled and the lowest empty state are means over any states that are degenerate with them. Those within 0.3 eV can differ, since a flatter band nearby can outweigh that state.", "The rest of the states lies in shells that aren't named, such as most elements' outer s, or in no orbital, as between the atoms. Most metals' empty p shells aren't projected on, so their neighbours' counts and shares take in part of that weight.", "The remaining notes are on the crystal's structure and ground state.", "In our tests on oxides, the gap in r²SCAN with a U missed measured ones by 0.5 eV on average, and was about as often too wide as too narrow.", "r²SCAN+U can choose the wrong magnetic order, or give one to a crystal that really has none."], "caution": "The crystal's structure or ground state is in some doubt; see the notes after the results.", "structure": {"cell": {"a": 6.751, "b": 7.704, "c": 7.839, "alpha": 88.67, "beta": 81.05, "gamma": 64.08}, "sites": [["K", "2i", 0.2943, 0.2578, 0.3275], ["Co", "1a", 0, 0, 0], ["Cr", "2i", 0.2562, 0.7979, 0.3381], ["Cr", "2i", 0.276, 0.4984, 0.8388], ["O", "2i", 0.0313, 0.7888, 0.4269], ["O", "2i", 0.164, 0.7176, 0.9213], ["O", "2i", 0.1526, 0.4768, 0.6887], ["O", "2i", 0.2055, 0.9499, 0.1833], ["O", "2i", 0.2446, 0.0474, 0.8318], ["O", "2i", 0.2775, 0.3456, 0.9834], ["O", "2i", 0.3707, 0.8599, 0.4734], ["O", "2i", 0.4434, 0.5622, 0.252], ["H", "2i", 0.1867, 0.096, 0.7252], ["H", "2i", 0.2606, 0.1537, 0.8856]], "relaxed_in": "r²SCAN+U (U = 2.3 eV on Co and 1 eV on Cr)", "starting_structure": "a calculated one from the Materials Project"}, "values": {"filled_shells": {"K 3p": {"electrons_per_atom": 6.0, "centre_eV": -11.29, "lower_mark_eV": -11.3, "upper_mark_eV": -11.3}, "Co 3d": {"electrons_per_atom": 7.1, "centre_eV": -2.31, "lower_mark_eV": -5.3, "upper_mark_eV": -0.1}, "Cr 3d": {"electrons_per_atom": 3.9, "centre_eV": -4.27, "lower_mark_eV": -5.2, "upper_mark_eV": -3.0}, "O 2p": {"electrons_per_atom": 4.7, "centre_eV": -2.97, "lower_mark_eV": -5.4, "upper_mark_eV": -1.1}, "H 1s": {"electrons_per_atom": 0.3, "centre_eV": -7.32, "lower_mark_eV": -7.8, "upper_mark_eV": -4.4}}, "shares_within_0.3_eV_of_the_valence_band_top_percent": {"Co 3d": 72, "O 2p": 23, "Cr 3d": 4, "the rest": 1}, "shares_within_0.3_eV_of_the_conduction_band_bottom_percent": {"Cr 3d": 55, "O 2p": 39, "Co 3d": 1, "the rest": 5}, "shares_of_the_highest_filled_state_percent": {"Co 3d": 71, "O 2p": 24, "Cr 3d": 4, "the rest": 1}, "shares_of_the_lowest_empty_state_percent": {"Cr 3d": 56, "O 2p": 36, "H 1s": 1, "the rest": 7}, "other_spins_edge_below_the_valence_band_top_eV": 0.33, "other_spins_edge_above_the_conduction_band_bottom_eV": 0.01, "top_and_bottom_have_opposite_spins": true}, "ground_state": {"method": "r²SCAN+U", "program": "our DFT code", "energy_above_hull_meV_per_atom": 2, "magnetic_order": "ferromagnetic", "kind_of_order_is_decided_in_this_method": false}, "notes_on_the_results": {"notes": ["The highest energy at which K 3p holds most of the states is −11.26 eV, and the next band begins 3.40 eV above that.", "The remaining notes are on the crystal's structure and ground state.", "The magnetic order is undecided, since the lowest states are too close to rank with confidence.", "The electrons with a U may settle in several states, and this is the lowest that a search found in this cell."]}, "run_times": {"this_property": ["Our DFT code, r²SCAN+U single point with density of states (27 atoms, 80 k-points, 560-point k-mesh for the density of states, spin-polarised): 6.7 min on 16 vCPUs (AMD EPYC)."]}}